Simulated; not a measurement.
{"formula": "LaCo3Cr4O12", "space_group": "Im-3", "property": "altermagnetism and spin splitting", "method": {"name": "r²SCAN+U (U = 2.3 eV on Co and 1 eV on Cr)", "program": "dft", "known_error": "Its classing of a given order agreed with a second analysis for all 137 antiferromagnets in our tests, so it is as sure as the calculated order and structure."}, "notes": ["The remaining notes are on the crystal's structure and ground state.", "In our tests on oxides, the gap in r²SCAN with a U missed measured ones by 0.5 eV on average, and was about as often too wide as too narrow.", "r²SCAN+U can choose the wrong magnetic order, or give one to a crystal that really has none."], "values": {"is_altermagnet": false, "largest_spin_moment_within_a_sphere_μB": 2.32}, "structure": {"cell": {"a": 7.349}, "sites": [["La", "2a", 0, 0, 0], ["Co", "6b", 0, 0.5, 0.5], ["Cr", "8c", 0.25, 0.25, 0.25], ["O", "24g", 0, 0.1746, 0.312]], "relaxed_in": "r²SCAN+U (U = 2.3 eV on Co and 1 eV on Cr)", "starting_structure": "a calculated one from the Alexandria database"}, "ground_state": {"method": "r²SCAN+U", "program": "dft", "energy_above_hull_meV_per_atom": 62, "magnetic_order": "antiferromagnetic"}, "notes_on_the_results": {"notes": ["In the calculated order, spins are opposed in half of the Co–Cr pairs at 3.18 Å and in all of the Co–Co pairs at 3.67 Å. The real crystal's pattern can be another.", "It isn't an altermagnet, since a translation takes one spin's atoms to the other's, which makes the two spins' bands the same at every k-point. None of the orders that were searched is one."]}}